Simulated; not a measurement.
{"title": "Selective deposition: the packing of a layer of Si(nPr)Cl₃ [trichloro(propyl)silane] on bare Cu(111)", "series": [{"series": "Selective deposition: a layer of Si(nPr)Cl₃ [trichloro(propyl)silane] on each surface", "what_changes": "the surface"}, {"series": "Selective deposition: a layer of each inhibitor on bare Cu(111)", "what_changes": "the inhibitor"}], "layer": "a layer of SiC₃H₇Cl₂ and Cl from Si(nPr)Cl₃, held by Si–Cu bonds", "equation": "Si(nPr)Cl₃ → SiC₃H₇Cl₂* + Cl*", "notation": "A star marks what is bound to the surface. The bonds to the face that are named or listed are only those of each molecule's largest fragment.", "method": {"slab": "The slab was cut from the bulk crystal, with 4 atomic layers. The lowest 2 are held at the bulk's places. Its pattern was then repeated in a wider cell. For this record DFT relaxed all but the 54 held atoms of the slab's 108 (Cu₁₀₈), in a periodic cell of 13.08 by 13.08 Å at 120° (1.48 nm²) that is 25 Å high.", "dft": "Plane-wave PAW DFT, with a cutoff of 510 eV (around which the plane waves fade out), a 2×2 mesh of k-points shifted from Γ by 0.5 and 0.5 of a step, Gaussian smearing of 0.2 eV and a dipole correction. Each gas is one molecule in a box, at the same cutoff. Structures were converged on r²SCAN+rVV10's own forces, nearly always to 0.04 eV/Å, and to 0.1 unless a doubt says otherwise, by our optimiser, in which a learned potential only chooses the next point. Each energy is then a single point with a search for lower electronic states, magnetic ones included. The values in optB88-vdW, rev-vdW-DF2 and RPBE are such single points on r²SCAN+rVV10's structures, and not those methods' own minima or saddles. RPBE has no dispersion term, so can put a state that dispersion binds, as it does a large adsorbed molecule, far too high.", "form": "Its form is the product of a first reaction on the clean face: scission of its Si–Cl bond. Our rule on r²SCAN+rVV10's rates picked it as the likeliest to last, of the forms that were calculated.", "search": "Molecules were added one at a time, from 405 starts in all, which the potential PET-MAD (PET-MAD-S 1.6, learned from r²SCAN without spin), with D3(BJ) added, relaxed and ranked. The molecules could change their sites, and evenly spaced starts were tried too. The best were also annealed from 450 K with a second learned potential. At each listed coverage DFT took a few steps from the best few of each search, and relaxed the lowest. A lower packing may exist."}, "known_errors": ["This method's transition states missed our check against measurements: r²SCAN+rVV10 put 18 of 19, mostly of small molecules on silicon and metals, lower against the gas than experiments do, and was off by 0.38 eV on average (76% of their mean size, or 3.7 decades in a rate at 250 °C), and rev-vdW-DF2 by 0.30 eV (59%). A second check judged r²SCAN+rVV10's mean errors by pass marks that we fixed beforehand. Its measurements are mostly of small molecules, and its desorptions mostly of weakly bound ones, near 200 K. The 55 free-energy barriers to desorption from metals were 22% off, mostly too high, which passes, but is no better than guessing one value for all (rev-vdW-DF2 was 30% off, mostly too low, and misses). Without Au and Ag r²SCAN+rVV10's error is 32%, which would miss. The 31 on bare oxides and graphite were 18% off, which passes (rev-vdW-DF2 was 29% off, and misses). The 20 prefactors of desorption were 1.5 decades off, mostly too high, which only just passes, but is no better than guessing one value for all. The 16 free-energy barriers to a first reaction on metals were 26% off, mostly too low, which misses (rev-vdW-DF2 was 26% off, mostly too low, and misses). The 14 free-energy barriers to a layer's decomposition on metals were 51% off, mostly too high, which misses, and is no better than guessing one value for all (rev-vdW-DF2 was 50% off, and misses). The worst was four times too high, in a perfect layer that left its fragments no free site, and 3 more layers gave no value. The 10 chances that a precursor reacts at a collision were 4.2 decades off, too high in 8, which misses, and is no better than guessing one value for all (rev-vdW-DF2 was 4.0 decades off, too high in 8, and misses). About half of those references are our estimates from the dose that saturates a face, whereas the calculation is for its best site. The 12 chances that H₂ or CH₄ reacts at a collision with a metal were 1.6 decades off, too high in 12, which passes (rev-vdW-DF2 was 1.0 decades off, too high in 10, and passes). The 43 full layers' densities were 27% off, which misses. On metals the outcome was right for 42 of 43 molecules that react on heating, and 18 of 27 that leave whole, which misses. Another 5 of its slowest cases hadn't ended. No rate was checked for a precursor of Mo, Ru or Hf, on a native oxide, or for any precursor on a layer.", "Of 30 random early layers that were searched again, twice as hard and from another seed, 28 (nine on conductors) were compared in r²SCAN+rVV10, as the other two had since been given another form. The full layer's count changed in 10 (36%), by one molecule in seven and by two in three, so its density is rough. At the same coverage the mean energy of adding moved by 0.05 eV on average (4% of its mean size), either way. The first molecule's moved by over 0.1 eV in five, and by 0.69 eV (32%) at most.", "Every molecule takes one form, that of the first on the clean face, and counts only if it lies about as close to the face as that. Later reactions, such as further bonds to the face or cross-links, are left out, as are the barriers to adding each molecule. The cell holds a whole number of molecules, so the density comes in steps of 0.67 per nm². A real layer has disorder and gaps that so small a cell can't show.", "Energies are electronic ones, extrapolated to no smearing, with no zero-point, thermal or entropy terms and no spin–orbit coupling. They hold for this slab and coverage, and the slab's size wasn't varied for this case.", "These are calculated steps on ideal slabs, and no forecast of whether or where a film grows, even where the methods agree. A rule that we built on such steps called 22 of 50 published cases of selective deposition rightly (44%), where always saying “no selectivity” gets 25."], "coverages": {"about": "An energy of adding is the equation's, for each molecule that was added since the row before, and is negative where that is favourable. Heights are those of each molecule's top atom above the clean face's four highest heavy atoms. The hidden share and the widest opening (a circle's diameter) are of the molecules' van der Waals spheres, seen from straight above. The spacing is the mean distance to the nearest molecule's foot. Charges are Bader's, for each molecule's largest fragment. All but the energies are r²SCAN+rVV10's.", "in_order": [{"molecules": 0, "per_nm2": 0.0, "dipole_e_Å": 0.01, "work_function_eV": 4.94}, {"molecules": 1, "per_nm2": 0.7, "energy_of_adding_eV": {"r²SCAN+rVV10": -1.51, "rev-vdW-DF2": -1.01, "optB88-vdW": -1.06, "RPBE": 0.6}, "bonds_to_the_face": {"Si–Cu": {"for_each_molecule": 2.0, "mean_Å": 2.5}, "Cl–Cu": {"for_each_molecule": 1.0, "mean_Å": 2.67}}, "heights_Å": [5.0], "spacing_Å": 13.1, "hidden_share": 0.36, "widest_opening_Å": 6.8, "charge_e": -0.13, "dipole_e_Å": 0.2, "work_function_eV": 4.71}, {"molecules": 2, "per_nm2": 1.3, "bonds_to_the_face": {"Si–Cu": {"for_each_molecule": 2.5, "mean_Å": 2.52}, "Cl–Cu": {"for_each_molecule": 0.5, "mean_Å": 2.67}}, "heights_Å": [5.3, 5.3], "spacing_Å": 6.7, "hidden_share": 0.71, "widest_opening_Å": 4.2, "charge_e": -0.14, "dipole_e_Å": 0.3, "work_function_eV": 4.59}, {"molecules": 3, "per_nm2": 2.0, "is": "the full layer", "bonds_to_the_face": {"Si–Cu": {"for_each_molecule": 1.3, "mean_Å": 2.43}, "Cl–Cu": {"for_each_molecule": 1.7, "mean_Å": 2.62}}, "heights_Å": [5.7, 5.7, 5.7], "spacing_Å": 6.6, "hidden_share": 0.93, "widest_opening_Å": 1.0, "charge_e": -0.13, "dipole_e_Å": 0.35, "work_function_eV": 4.52}, {"molecules": 4, "per_nm2": 2.7, "is": "one more than the full layer", "bonds_to_the_face": {"Si–Cu": {"for_each_molecule": 1.0, "mean_Å": 2.26}, "Cl–Cu": {"for_each_molecule": 1.2, "mean_Å": 2.6}}, "heights_Å": [6.7, 6.8, 7.1, 7.1], "spacing_Å": 5.2, "hidden_share": 1.0, "widest_opening_Å": 0.3, "charge_e": -0.05, "dipole_e_Å": 0.32, "work_function_eV": 4.55}]}, "full_layer": {"criterion": "By our own criterion the layer is full once further molecules would each gain over 0.5 eV less than the first, on average. That is the least limit that we use.", "molecules": 3, "per_nm2": 2.0, "count_by_each_method_among_the_listed_coverages": {"r²SCAN+rVV10": 3, "rev-vdW-DF2": 3, "optB88-vdW": 3, "RPBE": 2}}, "values": [{"quantity": "the energy of adding the first molecule", "eV": {"r²SCAN+rVV10": -1.51, "rev-vdW-DF2": -1.01, "optB88-vdW": -1.06, "RPBE": 0.6}, "agreement": "The slab's 3 methods with dispersion agree on the sign, and span 0.50 eV, or 33% of r²SCAN+rVV10's value. RPBE, without dispersion, has the opposite sign to r²SCAN+rVV10."}, {"quantity": "the mean energy of adding a molecule, up to the full layer", "eV": {"r²SCAN+rVV10": -1.61, "rev-vdW-DF2": -1.11, "optB88-vdW": -1.2, "RPBE": 0.79}, "agreement": "The slab's 3 methods with dispersion agree on the sign, and span 0.50 eV, or 31% of r²SCAN+rVV10's value. RPBE, without dispersion, has the opposite sign to r²SCAN+rVV10."}], "notes": ["On a 3×3 mesh of k-points, r²SCAN+rVV10 moves the first molecule's energy by -0.02 eV (1%).", "On a 3×3 mesh of k-points, r²SCAN+rVV10 moves the full layer's mean energy by -0.01 eV (1%)."], "structure": {"about": "The full layer as r²SCAN+rVV10 relaxed it, in Å, without the hydrogens on carbon. The vacuum lies along +z.", "cell_in_the_plane": [[13.08, 0.0], [-6.54, 11.33]], "molecules": ["Si 6.92 0.84 14.24; C 8.27 -2.18 16.93; C 7.56 -1.58 15.72; C 7.78 -0.08 15.63; Cl 7.55 2.85 14.70; Cl 4.88 0.96 14.86; Cl 4.39 4.99 14.01", "Si 6.89 8.57 14.23; C 8.24 5.59 16.96; C 7.60 6.16 15.70; C 7.73 7.67 15.65; Cl 7.52 10.59 14.71; Cl 4.84 8.66 14.85; Cl -2.17 1.20 14.02", "Si 0.02 4.48 14.24; C 2.11 1.97 16.98; C 1.88 2.80 15.72; C 0.44 3.31 15.64; Cl 0.98 6.31 14.81; Cl -2.02 4.95 14.75; Cl -2.16 8.74 14.02"], "atoms_of_the_face_that_they_are_bonded_to": "Cu -1.47 5.01 12.18; Cu -1.44 2.51 12.16; Cu 0.70 3.77 12.15; Cu 2.88 5.01 12.17; Cu 5.09 3.74 12.15; Cu -5.81 10.06 12.18; Cu 5.06 1.24 12.19; Cu 7.27 2.52 12.19; Cu -3.65 8.79 12.16; Cu -1.44 10.06 12.17; Cu 7.26 0.00 12.14; Cu 9.43 1.23 12.16; Cu -1.44 7.51 12.14; Cu 11.63 -0.04 12.14; Cu 0.73 6.29 12.20; Cu 5.07 8.79 12.19; Cu 5.10 6.29 12.17; Cu 7.26 7.57 12.17"}, "run_times": ["search for a layer's packing with the learned potential PET-MAD and D3(BJ), 5 runs (122 to 178 atoms): 216 to 758 s each on 32 vCPUs (AMD EPYC, Intel Xeon).", "r²SCAN+rVV10 relaxation, with the learned potential PET-MAD choosing the steps, 3 runs (108 to 136 atoms): 65 to 479 s each on 16 vCPUs (AMD EPYC).", "r²SCAN+rVV10 single point, with a search for lower electronic states, 7 runs (108 to 164 atoms): 665 to 1,150 s each on 16 vCPUs (AMD EPYC, Intel Xeon).", "anneals by molecular dynamics, and relaxations with a learned potential, and not DFT, 4 runs (122 to 164 atoms): 139 to 160 s each on one shared H100.", "r²SCAN+rVV10 start of a relaxation, with the learned potential PET-MAD choosing the steps, 20 runs (122 to 164 atoms): 111 to 580 s each on 16 vCPUs (AMD EPYC, Intel Xeon).", "r²SCAN+rVV10 relaxation of a molecule in the DFT code, with the learned potential PET-MAD choosing the steps (14 atoms): 49 s on 8 vCPUs (AMD EPYC).", "r²SCAN+rVV10 single point of a molecule in the DFT code, with a search for lower electronic states (14 atoms): 61 s on 8 vCPUs (AMD EPYC).", "search for a layer's weakest molecule with the learned potential PET-MAD and D3(BJ) (150 atoms): 38 s on 16 vCPUs (Intel Xeon).", "rev-vdW-DF2 single point, with a search for lower electronic states, 5 runs (108 to 164 atoms): 336 to 1,566 s each on 16 vCPUs (AMD EPYC, Intel Xeon).", "optB88-vdW single point, with a search for lower electronic states, 5 runs (108 to 164 atoms): 463 to 1,547 s each on 16 vCPUs (AMD EPYC, Intel Xeon).", "RPBE single point, with a search for lower electronic states, 5 runs (108 to 164 atoms): 383 to 502 s each on 16 vCPUs (AMD EPYC).", "rev-vdW-DF2 single point of a molecule in the DFT code, with a search for lower electronic states (14 atoms): 22 s on 8 vCPUs (AMD EPYC).", "optB88-vdW single point of a molecule in the DFT code, with a search for lower electronic states (14 atoms): 67 s on 8 vCPUs (Intel Xeon).", "RPBE single point of a molecule in the DFT code, with a search for lower electronic states (14 atoms): 12 s on 8 vCPUs (AMD EPYC).", "r²SCAN+rVV10 single point, with a search for lower electronic states, 3 runs (108 to 150 atoms): 589 to 860 s each on 32 vCPUs (AMD EPYC, Intel Xeon)."]}